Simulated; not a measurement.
{"material": "amorphous P₀.₇Sn₀.₃O₂.₃₅ on InP", "family": "amorphous insulators on silicon, germanium and other cubic channels", "design": {"channel": "InP", "host": "P", "guest": "Sn", "share": 0.3, "nitrogen": 0}, "what": "one periodic stack of amorphous P₀.₇Sn₀.₃O₂.₃₅ and InP(001), with two interfaces", "formula": "In48Sn14O120P72", "method": "A stack is periodic, with two abrupt interfaces on InP(001), and has no native oxide, interlayer, hydrogen or fixed charge. Both of the channel's faces end in In. The insulator has just enough extra anions to take the electrons of the faces' cut bonds. The insulator was melted and quenched between the faces by the learned potential PET-MAD, with every mass set to 25 u, under restraints that keep the channel whole, its back bonds free of anions, the anions apart and the film unpolarised. Then r²SCAN relaxed it for up to about eight steps at one k-point, with the channel's inner planes held, and lined up the two sides by the potentials at their atoms. The insulator's edges are medians over 6 cells of the glass alone, which PET-MAD quenched and r²SCAN relaxed. They are from PBE0 with 1/ε∞ of exact exchange, in one snapshot of PET-MAD's zero-point and 300 K vibrations. The channel's edges are HSE06's at r²SCAN's lattice, with the valence edge raised as spin–orbit coupling raises r²SCAN's. The code is our DFT code, but for the channel's lattice and spin–orbit shift and the glass's ε∞, which are VASP's.", "check_against_measurements": {"summary": "This method failed its check, against internal photoemission from one group on 12 channels and photoemission from seven groups on silicon. Between channels, a change in the insulator's conduction edge over the channel's valence edge was 0.68 eV off (root mean square), where 0.5 was allowed and predicting no change gives 0.70. A change of insulator was 0.69 eV off for electrons, against 0.64, and 0.87 for holes, against 0.92. Without silica, both were about twice as far off as predicting no change. Against internal photoemission, the conduction edges of insulators other than silica lay 0.5 eV too low on silicon, on average, and 0.5 eV too high on germanium. Barriers for holes were 0.7 eV too high on average, and Al₂O₃'s and HfO₂'s on silicon 0.9 to 2.3 eV too high. Nine of the alloy channels weren't compared, SiGe among them. The channel's gap, which the barrier for electrons subtracts, is unchecked, as are the density, the permittivity and the bonds.", "properties": {}}, "caveats": ["The potential feels no long-range field, and it sets where the ions near the interface end up, and so the interface's dipole. Melting eight pairs again in r²SCAN moved their mean barriers by up to 0.7 eV, and the standard errors leave that out.", "A stack has a gap if r²SCAN gives it over 0.3 eV at its one k-point. The others are averaged in, and the mean is unsound if they are the majority.", "By our own rule, a cell is partly crystallised if its cations' strongest Bragg peak is over half a perfect crystal's. Glassy ones have 0.15 to 0.4 of it, and some lie between.", "The hybrid's gaps of these glasses can miss those of real films by about 2 eV either way. Silica's is 9.9 eV against a measured 8.9 (Afanas'ev and Stesmans, 2000)."], "this_stack": {"electron_barrier_ev": null, "hole_barrier_ev": null, "r2scan_gap_at_one_k_point_ev": 0.046}, "mean_of_all_stacks": {"electron_barrier_ev": null, "hole_barrier_ev": null, "percent_with_a_gap": 20.0}, "partly_crystallised": false, "strongest_bragg_peak_of_the_cations": 0.169, "mean_atom_of_the_channel_faces": {"bonds_to_insulator_anions": 2.625, "bonds_to_insulator_cations": 0.125, "bonds_along_the_face": 0.0, "share_with_under_four_bonds": 0.0}, "largest_force_left_ev_angstrom": 0.267, "quench_ps": 14.4, "structure_from_learned_potential": {"lattice_angstrom": [[11.81, 0.0, 0.0], [0.0, 11.81, 0.0], [0.0, 0.0, 34.786]], "sites_fractional": [["In", 0.0033, 0.0024, 0.4295], ["In", 0.2782, 0.3089, 0.4241], ["In", 0.9787, 0.4903, 0.4283], ["In", 0.265, 0.7469, 0.42], ["In", 0.5161, 0.0165, 0.4238], ["In", 0.7924, 0.2408, 0.4331], ["In", 0.5333, 0.4978, 0.4219], ["In", 0.7562, 0.7517, 0.417], ["P", 0.1243, 0.3867, 0.3812], ["P", 0.3808, 0.1432, 0.3851], ["P", 0.1261, 0.875, 0.3849], ["P", 0.3892, 0.6181, 0.3805], ["P", 0.6465, 0.3617, 0.3828], ["P", 0.8872, 0.1229, 0.3811], ["P", 0.6227, 0.8794, 0.3789], ["P", 0.8795, 0.6221, 0.3792], ["In", 0.0064, 0.2538, 0.3397], ["In", 0.2546, 0.0075, 0.3425], ["In", 0.0036, 0.7538, 0.3395], ["In", 0.2529, 0.5032, 0.3389], ["In", 0.5066, 0.2562, 0.3397], ["In", 0.7537, 0.0036, 0.3395], ["In", 0.501, 0.7516, 0.3383], ["In", 0.7494, 0.498, 0.3388], ["P", 0.125, 0.125, 0.2971], ["P", 0.375, 0.375, 0.2971], ["P", 0.125, 0.625, 0.2971], ["P", 0.375, 0.875, 0.2971], ["P", 0.625, 0.125, 0.2971], ["P", 0.875, 0.375, 0.2971], ["P", 0.625, 0.625, 0.2971], ["P", 0.875, 0.875, 0.2971], ["In", 0.0, 0.0, 0.2546], ["In", 0.25, 0.25, 0.2546], ["In", 0.0, 0.5, 0.2546], ["In", 0.25, 0.75, 0.2546], ["In", 0.5, 0.0, 0.2546], ["In", 0.75, 0.25, 0.2546], ["In", 0.5, 0.5, 0.2546], ["In", 0.75, 0.75, 0.2546], ["P", 0.125, 0.375, 0.2122], ["P", 0.375, 0.125, 0.2122], ["P", 0.125, 0.875, 0.2122], ["P", 0.375, 0.625, 0.2122], ["P", 0.625, 0.375, 0.2122], ["P", 0.875, 0.125, 0.2122], ["P", 0.625, 0.875, 0.2122], ["P", 0.875, 0.625, 0.2122], ["In", 0.0, 0.25, 0.1698], ["In", 0.25, 0.0, 0.1698], ["In", 0.0, 0.75, 0.1698], ["In", 0.25, 0.5, 0.1698], ["In", 0.5, 0.25, 0.1698], ["In", 0.75, 0.0, 0.1698], ["In", 0.5, 0.75, 0.1698], ["In", 0.75, 0.5, 0.1698], ["P", 0.125, 0.125, 0.1273], ["P", 0.375, 0.375, 0.1273], ["P", 0.125, 0.625, 0.1273], ["P", 0.375, 0.875, 0.1273], ["P", 0.625, 0.125, 0.1273], ["P", 0.875, 0.375, 0.1273], ["P", 0.625, 0.625, 0.1273], ["P", 0.875, 0.875, 0.1273], ["In", 0.9973, 0.0065, 0.0858], ["In", 0.2581, 0.2436, 0.0833], ["In", 0.003, 0.4977, 0.0837], ["In", 0.258, 0.7441, 0.0852], ["In", 0.501, 0.9965, 0.0838], ["In", 0.7546, 0.249, 0.0843], ["In", 0.5027, 0.4981, 0.0851], ["In", 0.755, 0.7448, 0.0844], ["P", 0.1482, 0.3849, 0.0408], ["P", 0.3741, 0.1147, 0.0399], ["P", 0.1285, 0.8785, 0.0497], ["P", 0.3939, 0.6339, 0.0427], ["P", 0.6283, 0.3745, 0.0448], ["P", 0.8898, 0.1385, 0.0415], ["P", 0.6276, 0.8678, 0.043], ["P", 0.8737, 0.6167, 0.0417], ["In", 0.0063, 0.2881, 0.9988], ["In", 0.2325, 0.9902, 0.9975], ["In", 0.0116, 0.7531, 0.007], ["In", 0.274, 0.5158, 0.9977], ["In", 0.5298, 0.2215, 0.003], ["In", 0.7497, 0.0072, 0.0062], ["In", 0.4899, 0.7767, 0.992], ["In", 0.7027, 0.5261, 0.9975], ["O", 0.3036, 0.6429, 0.6933], ["O", 0.7447, 0.8888, 0.8447], ["O", 0.8615, 0.5287, 0.5218], ["O", 0.2476, 0.2935, 0.8225], ["O", 0.4943, 0.3015, 0.5105], ["O", 0.8014, 0.818, 0.915], ["O", 0.0551, 0.6227, 0.7766], ["O", 0.9572, 0.0804, 0.5496], ["O", 0.1917, 0.9428, 0.858], ["O", 0.478, 0.6285, 0.4995], ["O", 0.7789, 0.5074, 0.6705], ["P", 0.6036, 0.1381, 0.8991], ["P", 0.3517, 0.3539, 0.8062], ["O", 0.2196, 0.383, 0.6548], ["O", 0.7463, 0.5379, 0.5978], ["P", 0.9128, 0.4394, 0.8643], ["Sn", 0.8262, 0.9792, 0.8862], ["P", 0.9901, 0.198, 0.5436], ["P", 0.7994, 0.1837, 0.8158], ["P", 0.7841, 0.9835, 0.4702], ["O", 0.7514, 0.0824, 0.7892], ["O", 0.5101, 0.7412, 0.641], ["P", 0.9363, 0.6263, 0.5092], ["O", 0.6773, 0.0324, 0.9067], ["O", 0.2653, 0.5282, 0.5163], ["O", 0.9105, 0.6296, 0.6316], ["O", 0.8986, 0.9323, 0.679], ["P", 0.0194, 0.1019, 0.9417], ["O", 0.5387, 0.8267, 0.4876], ["P", 0.2075, 0.7576, 0.9563], ["P", 0.9794, 0.9607, 0.7121], ["O", 0.5005, 0.6366, 0.8032], ["O", 0.9113, 0.6575, 0.949], ["Sn", 0.4155, 0.7505, 0.8946], ["O", 0.5688, 0.6948, 0.8689], ["O", 0.2104, 0.1873, 0.6997], ["Sn", 0.0746, 0.2625, 0.8116], ["O", 0.7202, 0.6971, 0.6459], ["P", 0.4051, 0.7406, 0.8058], ["O", 0.6716, 0.1434, 0.9867], ["O", 0.0244, 0.292, 0.7109], ["Sn", 0.031, 0.6855, 0.8321], ["O", 0.0668, 0.412, 0.785], ["O", 0.5814, 0.362, 0.7452], ["O", 0.6992, 0.7017, 0.8118], ["O", 0.8432, 0.8815, 0.4483], ["O", 0.9102, 0.735, 0.5317], ["O", 0.4559, 0.0149, 0.4803], ["O", 0.3042, 0.3532, 0.5676], ["O", 0.1394, 0.0444, 0.4674], ["O", 0.1165, 0.6038, 0.6236], ["O", 0.6171, 0.6646, 0.4468], ["O", 0.805, 0.3166, 0.6108], ["O", 0.3511, 0.4862, 0.9454], ["O", 0.7074, 0.2736, 0.817], ["O", 0.4352, 0.9198, 0.9], ["O", 0.8997, 0.9882, 0.7496], ["P", 0.619, 0.3346, 0.5014], ["O", 0.476, 0.4689, 0.561], ["O", 0.2993, 0.8178, 0.9814], ["O", 0.9301, 0.6397, 0.4658], ["O", 0.0057, 0.3513, 0.8572], ["O", 0.6387, 0.5116, 0.8371], ["O", 0.1968, 0.6782, 0.4691], ["P", 0.0932, 0.0139, 0.8653], ["O", 0.4808, 0.6983, 0.9416], ["O", 0.685, 0.0314, 0.4476], ["O", 0.4977, 0.9461, 0.9698], ["O", 0.7904, 0.4778, 0.9483], ["O", 0.9785, 0.4815, 0.5847], ["O", 0.7998, 0.2668, 0.6796], ["P", 0.0062, 0.5379, 0.6223], ["O", 0.987, 0.4693, 0.9759], ["Sn", 0.3284, 0.2623, 0.6637], ["P", 0.9109, 0.5179, 0.9451], ["O", 0.8791, 0.0738, 0.4701], ["O", 0.7008, 0.1331, 0.6336], ["P", 0.4663, 0.3363, 0.7331], ["O", 0.8614, 0.839, 0.9834], ["O", 0.4572, 0.3125, 0.9596], ["O", 0.6605, 0.8968, 0.6447], ["O", 0.9336, 0.4972, 0.736], ["O", 0.1488, 0.5063, 0.7274], ["O", 0.3356, 0.8592, 0.5145], ["P", 0.7817, 0.5871, 0.6363], ["O", 0.8812, 0.3721, 0.4504], ["O", 0.6564, 0.2511, 0.9115], ["O", 0.4518, 0.3575, 0.8332], ["O", 0.9013, 0.2887, 0.5366], ["O", 0.0728, 0.2475, 0.5754], ["P", 0.7729, 0.8134, 0.811], ["O", 0.6008, 0.4504, 0.4795], ["O", 0.6817, 0.3616, 0.5389], ["O", 0.9056, 0.0396, 0.9364], ["P", 0.1736, 0.142, 0.4932], ["O", 0.7076, 0.6969, 0.9682], ["O", 0.1262, 0.4759, 0.4645], ["Sn", 0.3057, 0.5635, 0.7436], ["P", 0.6005, 0.6318, 0.8328], ["O", 0.5212, 0.4381, 0.9035], ["O", 0.3144, 0.0341, 0.9467], ["O", 0.0673, 0.6012, 0.5198], ["P", 0.8112, 0.7573, 0.9529], ["O", 0.3181, 0.4751, 0.7934], ["P", 0.4327, 0.9955, 0.9357], ["Sn", 0.6136, 0.3477, 0.8609], ["O", 0.9034, 0.1338, 0.6333], ["O", 0.3846, 0.4326, 0.4497], ["O", 0.7491, 0.9439, 0.5104], ["O", 0.2511, 0.7312, 0.9164], ["O", 0.2285, 0.1026, 0.5317], ["P", 0.6191, 0.7836, 0.628], ["O", 0.6746, 0.2436, 0.4774], ["O", 0.0255, 0.0855, 0.7032], ["O", 0.9808, 0.9434, 0.8669], ["Sn", 0.2499, 0.5444, 0.6539], ["O", 0.8498, 0.8954, 0.5908], ["P", 0.393, 0.4257, 0.5914], ["Sn", 0.7697, 0.8187, 0.5492], ["O", 0.7987, 0.3922, 0.8736], ["Sn", 0.802, 0.9867, 0.6346], ["Sn", 0.8971, 0.3944, 0.6934], ["O", 0.0663, 0.8791, 0.7221], ["P", 0.8017, 0.2154, 0.6378], ["O", 0.4954, 0.1104, 0.9255], ["O", 0.8933, 0.7785, 0.8068], ["O", 0.3869, 0.2881, 0.7678], ["O", 0.5604, 0.1619, 0.8591], ["O", 0.1011, 0.8318, 0.9577], ["O", 0.0658, 0.2136, 0.5043], ["O", 0.4514, 0.2438, 0.7013], ["O", 0.9995, 0.2308, 0.943], ["Sn", 0.4221, 0.4623, 0.5057], ["O", 0.7036, 0.0229, 0.7199], ["O", 0.9053, 0.2288, 0.7963], ["Sn", 0.825, 0.4159, 0.5634], ["O", 0.0782, 0.0737, 0.9801], ["O", 0.8236, 0.1281, 0.8545], ["O", 0.394, 0.4381, 0.7168], ["O", 0.685, 0.7024, 0.5133], ["O", 0.3392, 0.5361, 0.6063], ["O", 0.4394, 0.3523, 0.6238], ["P", 0.767, 0.9982, 0.7545], ["O", 0.6393, 0.7787, 0.5838], ["P", 0.1686, 0.57, 0.4906], ["O", 0.1018, 0.0697, 0.9088], ["O", 0.1661, 0.6482, 0.9784], ["O", 0.5445, 0.5017, 0.9734], ["O", 0.2987, 0.1468, 0.6236], ["O", 0.1131, 0.1746, 0.7628], ["P", 0.0498, 0.5084, 0.757], ["P", 0.0967, 0.1885, 0.7197], ["O", 0.3239, 0.7059, 0.7732], ["O", 0.0061, 0.4529, 0.6551], ["O", 0.3829, 0.8617, 0.4413], ["O", 0.7325, 0.8779, 0.7734], ["P", 0.4137, 0.8927, 0.4843], ["O", 0.255, 0.2254, 0.4751], ["O", 0.4613, 0.8503, 0.8041], ["Sn", 0.2324, 0.2039, 0.5774], ["O", 0.9623, 0.4969, 0.9051], ["P", 0.4726, 0.4339, 0.9445], ["P", 0.5793, 0.7004, 0.4885], ["O", 0.0736, 0.1193, 0.8409], ["O", 0.9156, 0.5409, 0.8377], ["O", 0.3436, 0.7133, 0.8447]]}, "structure_after_r2scan": {"lattice_angstrom": [[11.81, 0.0, 0.0], [0.0, 11.81, 0.0], [0.0, 0.0, 34.786]], "sites_fractional": [["In", 0.9915, 0.0036, 0.4318], ["In", 0.2792, 0.2999, 0.4245], ["In", 0.9713, 0.4729, 0.4226], ["In", 0.25, 0.7443, 0.4223], ["In", 0.5119, 0.0041, 0.4246], ["In", 0.778, 0.2312, 0.4383], ["In", 0.5224, 0.5012, 0.425], ["In", 0.7673, 0.7348, 0.43], ["P", 0.1254, 0.3756, 0.3801], ["P", 0.3818, 0.1381, 0.3857], ["P", 0.1185, 0.8781, 0.386], ["P", 0.3808, 0.6206, 0.3821], ["P", 0.6386, 0.3655, 0.3848], ["P", 0.8775, 0.1228, 0.3828], ["P", 0.6306, 0.8661, 0.3836], ["P", 0.877, 0.6224, 0.3804], ["In", 0.9999, 0.2475, 0.3398], ["In", 0.252, 0.0052, 0.3433], ["In", 0.002, 0.7534, 0.3402], ["In", 0.2514, 0.5017, 0.3394], ["In", 0.5059, 0.2555, 0.3405], ["In", 0.748, 0.9967, 0.3413], ["In", 0.5016, 0.7517, 0.3405], ["In", 0.7463, 0.4964, 0.3401], ["P", 0.125, 0.125, 0.2971], ["P", 0.375, 0.375, 0.2971], ["P", 0.125, 0.625, 0.2971], ["P", 0.375, 0.875, 0.2971], ["P", 0.625, 0.125, 0.2971], ["P", 0.875, 0.375, 0.2971], ["P", 0.625, 0.625, 0.2971], ["P", 0.875, 0.875, 0.2971], ["In", 0.0, 0.0, 0.2546], ["In", 0.25, 0.25, 0.2546], ["In", 0.0, 0.5, 0.2546], ["In", 0.25, 0.75, 0.2546], ["In", 0.5, 0.0, 0.2546], ["In", 0.75, 0.25, 0.2546], ["In", 0.5, 0.5, 0.2546], ["In", 0.75, 0.75, 0.2546], ["P", 0.125, 0.375, 0.2122], ["P", 0.375, 0.125, 0.2122], ["P", 0.125, 0.875, 0.2122], ["P", 0.375, 0.625, 0.2122], ["P", 0.625, 0.375, 0.2122], ["P", 0.875, 0.125, 0.2122], ["P", 0.625, 0.875, 0.2122], ["P", 0.875, 0.625, 0.2122], ["In", 0.0, 0.25, 0.1698], ["In", 0.25, 0.0, 0.1698], ["In", 0.0, 0.75, 0.1698], ["In", 0.25, 0.5, 0.1698], ["In", 0.5, 0.25, 0.1698], ["In", 0.75, 0.0, 0.1698], ["In", 0.5, 0.75, 0.1698], ["In", 0.75, 0.5, 0.1698], ["P", 0.125, 0.125, 0.1273], ["P", 0.375, 0.375, 0.1273], ["P", 0.125, 0.625, 0.1273], ["P", 0.375, 0.875, 0.1273], ["P", 0.625, 0.125, 0.1273], ["P", 0.875, 0.375, 0.1273], ["P", 0.625, 0.625, 0.1273], ["P", 0.875, 0.875, 0.1273], ["In", 0.9926, 0.0097, 0.0856], ["In", 0.2557, 0.2448, 0.0827], ["In", 1.0, 0.5004, 0.0836], ["In", 0.2541, 0.7478, 0.0844], ["In", 0.4981, 0.9991, 0.0816], ["In", 0.7475, 0.2526, 0.0849], ["In", 0.4969, 0.5027, 0.0848], ["In", 0.7471, 0.7524, 0.0827], ["P", 0.1423, 0.3853, 0.04], ["P", 0.3605, 0.1102, 0.0376], ["P", 0.1157, 0.8752, 0.0485], ["P", 0.3899, 0.6389, 0.0406], ["P", 0.6137, 0.3686, 0.0444], ["P", 0.8789, 0.1402, 0.0414], ["P", 0.6249, 0.8772, 0.0375], ["P", 0.8612, 0.6125, 0.0419], ["In", 0.9901, 0.2919, 0.0005], ["In", 0.21, 0.9817, 0.994], ["In", 0.9964, 0.7463, 0.0065], ["In", 0.2681, 0.5161, 0.997], ["In", 0.5143, 0.2171, 0.9997], ["In", 0.7524, 0.0154, 0.9965], ["In", 0.4829, 0.7793, 0.9871], ["In", 0.6841, 0.5214, 0.9983], ["O", 0.2719, 0.6231, 0.6948], ["O", 0.7137, 0.8741, 0.8411], ["O", 0.8323, 0.5146, 0.5251], ["O", 0.2172, 0.2756, 0.8241], ["O", 0.4649, 0.3051, 0.5106], ["O", 0.7722, 0.8075, 0.914], ["O", 0.0207, 0.6058, 0.7751], ["O", 0.9458, 0.0694, 0.5502], ["O", 0.1579, 0.9312, 0.8661], ["O", 0.4549, 0.6306, 0.4992], ["O", 0.737, 0.4794, 0.6748], ["P", 0.5636, 0.1074, 0.8857], ["P", 0.3226, 0.3331, 0.808], ["O", 0.1851, 0.3758, 0.651], ["O", 0.7044, 0.5072, 0.6018], ["P", 0.8814, 0.4281, 0.8641], ["Sn", 0.789, 0.9655, 0.8843], ["P", 0.9703, 0.1895, 0.5457], ["P", 0.7647, 0.1739, 0.8119], ["P", 0.776, 0.9838, 0.4749], ["O", 0.7154, 0.0849, 0.7797], ["O", 0.4627, 0.7364, 0.639], ["P", 0.8985, 0.6194, 0.514], ["O", 0.6461, 0.0206, 0.9061], ["O", 0.2364, 0.535, 0.5149], ["O", 0.8597, 0.6101, 0.636], ["O", 0.8925, 0.9013, 0.6832], ["P", 0.9817, 0.098, 0.9432], ["O", 0.5192, 0.8288, 0.4899], ["P", 0.1887, 0.7474, 0.9555], ["P", 0.9676, 0.9362, 0.7171], ["O", 0.4607, 0.6292, 0.798], ["O", 0.8865, 0.6462, 0.9459], ["Sn", 0.3873, 0.7386, 0.8922], ["O", 0.5374, 0.6901, 0.8626], ["O", 0.1833, 0.1897, 0.7004], ["Sn", 0.0415, 0.2452, 0.8123], ["O", 0.6596, 0.6587, 0.6507], ["P", 0.3606, 0.7291, 0.8024], ["O", 0.657, 0.1464, 0.9812], ["O", 0.9801, 0.2556, 0.7097], ["Sn", 0.9973, 0.6757, 0.8295], ["O", 0.0408, 0.398, 0.788], ["O", 0.5446, 0.3565, 0.7469], ["O", 0.6575, 0.7004, 0.8029], ["O", 0.8433, 0.888, 0.452], ["O", 0.8788, 0.7191, 0.5417], ["O", 0.4365, 0.0157, 0.4794], ["O", 0.2802, 0.3544, 0.5667], ["O", 0.1273, 0.0518, 0.468], ["O", 0.0678, 0.5981, 0.6293], ["O", 0.6044, 0.6665, 0.4502], ["O", 0.78, 0.2883, 0.6127], ["O", 0.3357, 0.4804, 0.9436], ["O", 0.6732, 0.2632, 0.8153], ["O", 0.3961, 0.9065, 0.897], ["O", 0.8814, 0.9863, 0.7508], ["P", 0.5912, 0.3329, 0.5023], ["O", 0.4461, 0.4769, 0.5622], ["O", 0.2827, 0.8103, 0.9784], ["O", 0.8793, 0.6476, 0.4717], ["O", 0.9639, 0.3303, 0.8573], ["O", 0.6078, 0.5098, 0.8288], ["O", 0.158, 0.6829, 0.4684], ["P", 0.0577, 0.0026, 0.8672], ["O", 0.4674, 0.6946, 0.9376], ["O", 0.6746, 0.0256, 0.452], ["O", 0.4679, 0.9485, 0.9651], ["O", 0.7675, 0.4658, 0.9492], ["O", 0.9422, 0.47, 0.5889], ["O", 0.7515, 0.2497, 0.6822], ["P", 0.9619, 0.525, 0.6274], ["O", 0.9671, 0.4645, 0.9749], ["Sn", 0.3012, 0.2663, 0.6662], ["P", 0.8867, 0.5076, 0.9446], ["O", 0.8631, 0.082, 0.4735], ["O", 0.6665, 0.1098, 0.6352], ["P", 0.4335, 0.3168, 0.7349], ["O", 0.8474, 0.8283, 0.9808], ["O", 0.4484, 0.3073, 0.9548], ["O", 0.632, 0.8642, 0.6537], ["O", 0.898, 0.469, 0.7393], ["O", 0.1121, 0.4815, 0.7278], ["O", 0.3106, 0.8589, 0.5119], ["P", 0.7338, 0.5579, 0.6406], ["O", 0.8647, 0.3712, 0.4489], ["O", 0.6057, 0.2288, 0.8941], ["O", 0.4235, 0.3351, 0.8352], ["O", 0.8754, 0.2745, 0.5387], ["O", 0.0485, 0.2417, 0.5781], ["P", 0.7404, 0.8048, 0.806], ["O", 0.5818, 0.4521, 0.4825], ["O", 0.6542, 0.3465, 0.5404], ["O", 0.8668, 0.0333, 0.9387], ["P", 0.1568, 0.1489, 0.4949], ["O", 0.6876, 0.69, 0.9691], ["O", 0.1001, 0.4781, 0.4637], ["Sn", 0.267, 0.5393, 0.7442], ["P", 0.5644, 0.6293, 0.8258], ["O", 0.51, 0.4452, 0.9022], ["O", 0.2817, 0.0311, 0.9428], ["O", 0.0331, 0.5975, 0.5191], ["P", 0.7908, 0.7474, 0.9519], ["O", 0.2928, 0.4546, 0.7942], ["P", 0.3985, 0.9898, 0.9306], ["Sn", 0.59, 0.3586, 0.8575], ["O", 0.8683, 0.1113, 0.6435], ["O", 0.3679, 0.4362, 0.45], ["O", 0.7434, 0.9374, 0.5143], ["O", 0.2287, 0.7116, 0.9159], ["O", 0.2147, 0.1097, 0.5328], ["P", 0.5809, 0.7633, 0.6319], ["O", 0.642, 0.2439, 0.476], ["O", 0.03, 0.0504, 0.705], ["O", 0.9458, 0.9308, 0.8687], ["Sn", 0.2108, 0.5385, 0.653], ["O", 0.8142, 0.8985, 0.599], ["P", 0.3609, 0.4322, 0.592], ["Sn", 0.7462, 0.8175, 0.5567], ["O", 0.7619, 0.3926, 0.873], ["Sn", 0.7674, 0.9658, 0.6488], ["Sn", 0.8586, 0.3685, 0.6964], ["O", 0.0414, 0.8511, 0.7335], ["P", 0.7655, 0.1921, 0.6415], ["O", 0.4575, 0.0994, 0.9147], ["O", 0.8584, 0.7631, 0.8018], ["O", 0.3585, 0.2657, 0.7697], ["O", 0.5349, 0.0852, 0.8456], ["O", 0.0826, 0.8221, 0.9563], ["O", 0.0458, 0.2138, 0.5067], ["O", 0.4253, 0.2265, 0.7022], ["O", 0.96, 0.2256, 0.9467], ["Sn", 0.3947, 0.4664, 0.5069], ["O", 0.7024, 0.0074, 0.7112], ["O", 0.8728, 0.22, 0.7938], ["Sn", 0.7953, 0.3971, 0.5668], ["O", 0.0487, 0.0608, 0.9785], ["O", 0.7901, 0.1067, 0.8482], ["O", 0.3508, 0.4104, 0.7167], ["O", 0.6609, 0.7052, 0.5177], ["O", 0.2966, 0.54, 0.6046], ["O", 0.4082, 0.3657, 0.6257], ["P", 0.7492, 0.9924, 0.7502], ["O", 0.6156, 0.7637, 0.5887], ["P", 0.1362, 0.5732, 0.4903], ["O", 0.0528, 0.0791, 0.9064], ["O", 0.1491, 0.6414, 0.9798], ["O", 0.5256, 0.4968, 0.9736], ["O", 0.2821, 0.1506, 0.6251], ["O", 0.0875, 0.1637, 0.7634], ["P", 0.0156, 0.4881, 0.7584], ["P", 0.0717, 0.1702, 0.7203], ["O", 0.2733, 0.6836, 0.7732], ["O", 0.9654, 0.4371, 0.6593], ["O", 0.3726, 0.8587, 0.4404], ["O", 0.7068, 0.876, 0.7686], ["P", 0.395, 0.8937, 0.4839], ["O", 0.2318, 0.2376, 0.4766], ["O", 0.4108, 0.84, 0.7964], ["Sn", 0.2102, 0.2062, 0.58], ["O", 0.9343, 0.4808, 0.9043], ["P", 0.4586, 0.4319, 0.9427], ["P", 0.5592, 0.7024, 0.4912], ["O", 0.0441, 0.0944, 0.8366], ["O", 0.8898, 0.5271, 0.8367], ["O", 0.31, 0.7033, 0.843]]}, "definitions": "The barrier for holes is the channel's valence edge less the insulator's, and that for electrons is the insulator's conduction edge less the channel's. By our own rule, the glass's valence edge passes over one filled level for every 20 anions, which in oxides usually puts it 0.2 to 0.7 eV under the highest, and with nitrogen can put it further. Its conduction edge passes over up to as many empty levels that are spread over fewer than ten atoms.", "notes_on_the_results": {"why_null": "Most of this design's stacks have no gap, so charge can cross their interfaces and pin the line-up. The mean barriers are left null, as are those of each stack with no gap."}, "run_times": ["r²SCAN and HSE06 on the channel's crystal in our DFT code (8 atoms): 28 s on 16 vCPUs (AMD EPYC).", "melt, quench and vibrations of the glass with PET-MAD, 6 runs (114 atoms): 1,634 to 2,052 s each on 4 vCPUs (AMD EPYC, Intel Xeon).", "r²SCAN relaxation of the glass in our DFT code, 6 runs (114 atoms): 377 to 1,208 s each on 16 vCPUs (AMD EPYC, Intel Xeon).", "levels of the glass in our DFT code, once with HSE06 and twice with dielectric-dependent PBE0, 6 runs (114 atoms): 309 to 858 s each on 16 vCPUs (AMD EPYC, Intel Xeon).", "melt and quench of the insulator on the channel with PET-MAD, 10 runs (254 atoms): 630 to 1,626 s each on 16 vCPUs (AMD EPYC, Intel Xeon).", "r²SCAN relaxation of the stack in our DFT code, 10 runs (254 atoms): 309 to 1,168 s each on 16 vCPUs (AMD EPYC, Intel Xeon)."]}